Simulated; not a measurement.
{"formula": "Ag2PdCr2S6", "space_group": "C2/m", "property": "magnetocrystalline anisotropy and orbital moments", "method": {"name": "r²SCAN with spin–orbit coupling, in the projected form, by second variation", "program": "dft", "known_error": "On insulators with first-row d³ or high-spin d⁵ ions in our tests, it missed the measured anisotropy by up to 0.35 meV per magnetic atom. On eight of those in the DFT code, second variation missed by up to 0.13 meV, which was half of that crystal's measured value, and gave the wrong sign for one with a tiny anisotropy. r²SCAN has no unique form for spins that can tilt. On 60 random magnets with small cells, in the DFT code but with older PAW data and coarser k-meshes, the spin–orbit part in its multicollinear form, which we trust less, differed from the projected form's by a median of 21%, and had the other sign for 6. In the projected form, second variation came within 10% of self-consistent runs for 56 of the 58 of those that had both."}, "notes": ["In the calculated order, spins are opposed in all of the Cr–Cr pairs at 3.27 Å and in none at 3.60 Å. The real crystal's pattern can be another.", "The anisotropy is for 0 K, and includes the dipolar energy. We haven't tested the orbital moments against measurements.", "An element's sites are numbered as they come in the structure.", "The remaining notes are on the crystal's structure and ground state.", "r²SCAN can choose the wrong magnetic order, or give one to a crystal that really has none."], "caution": "Some of these results are doubtful; see the notes after them.", "structure": {"cell": {"a": 6.089, "b": 10.389, "c": 7.16, "beta": 96.99}, "sites": [["Ag", "4g", 0, 0.1507, 0], ["Pd", "2c", 0, 0, 0.5], ["Cr", "4h", 0, 0.3426, 0.5], ["S", "4i", 0.3542, 0, 0.6917], ["S", "8j", 0.1403, 0.1678, 0.3223]], "relaxed_in": "r²SCAN", "starting_structure": "a calculated one from the Alexandria database"}, "values": {"anisotropy_constant_MJ_per_m3": 0.053, "anisotropy_energy_meV_per_magnetic_atom": 0.037, "easy_axis": "[1 0 −0.19]", "hard_axis": "[0.40 0 1]", "direction_is_clear_of_the_known_error": false, "orbital_moments_μB": {"spins along [1 0 −0.19]": {"Cr": -0.018}, "spins along b": {"Cr": -0.02}}}, "ground_state": {"method": "r²SCAN", "program": "dft", "energy_above_hull_meV_per_atom": 52, "magnetic_order": "antiferromagnetic"}, "notes_on_the_results": {"notes": ["Spin–orbit coupling is added to the collinear state by second variation. In r²SCAN the spin moments within atomic spheres are Cr ±2.65, S2 ±0.05 μB. Without spin–orbit coupling, and on a rough k-mesh, the gap is about 1.1 eV.", "The easiest direction comes out as [1 0 −0.19]. Spins along b cost 0.0373 meV per magnetic atom more, and along [0.40 0 1], the hardest, 0.0737. The barrier between the first two is K = 0.053 MJ/m³. K is less than semilocal functionals usually miss by in an insulator, so which direction is easier isn't settled.", "In meV per magnetic atom, the energy along b less that along [1 0 −0.19] is made of +0.0001 from spin–orbit coupling in second variation and +0.0372 from the dipolar fields between the atoms (without a sample's shape). Half the change in each element's spin–orbit energy is Ag −0.0013, Pd +0.0082, Cr −0.0046, S −0.0023. That splits what two elements cause together equally between them, and would add up to the first part if second order were exact.", "Orbital moments are means over a site's atoms, projected on orthogonalised (Löwdin) atomic orbitals, in second variation, and positive where parallel to the atom's spin.", "The dipolar part is summed over the spin density of the run without spin–orbit coupling. It leaves out each atom's field on itself, taking an atom to be all the points that lie nearest to it. With touching spheres as the atoms, it would be +0.0365 meV per magnetic atom, in place of +0.0372.", "In its projected form, r²SCAN sees the spin density only along the direction that is being tested, so a tilt of the spins away from that direction has no exchange field.", "The finest k-mesh has 240 points, with a smearing of 0.05 eV. The directions are compared by their free energies at that smearing. The PAW data and the cutoff, of 528 eV, are the defaults of the DFT code.", "The remaining notes are on the crystal's structure and ground state.", "Without a U, the gap in r²SCAN of a compound with moments on an open d shell can be several times too narrow."]}, "run_times": {"this_property": ["r²SCAN single point (22 atoms, 30 k-points, spin-polarised): 22 s on 8 vCPUs (Intel Xeon).", "NumPy and SciPy, dipolar sum over the spin density: 18 s on 8 vCPUs (Intel Xeon).", "r²SCAN single point with force-theorem magnetic anisotropy, continued from the converged state, 2 runs (22 atoms, 30 k-points, spin-polarised): 67 s and 3.4 min (240-point k-mesh for the non-self-consistent bands) on 8 vCPUs (Intel Xeon).", "Together these used 41 vCPU-minutes."]}}